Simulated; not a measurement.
{"material": "amorphous Hf₅₄Sc₂₅Zr₂₁ oxide", "nominal_atomic_percent": {"Hf": 18.78, "O": 65.22, "Sc": 8.7, "Zr": 7.3}, "how_its_cells_were_made": "The learned potential PET-MAD-S 1.6 cooled 6 melts of about 100 atoms (starting temperature 4200 to 4500 K) at 93 to 98 K/ps, with its pressure corrected to DFT's, to 45% of their starting temperature, and then to 300 K in a few ps. VASP, in r²SCAN+rVV10 without spin, then relaxed each glass's atoms and volume at 0 K. Springs kept the hot anions from pairing. So fast a quench leaves more disorder than a real glass has, and the composition may really crystallise or unmix.", "cell": "Number 6 of 6. One cell's values scatter about the glass's.", "atoms_in_the_cell": {"Hf": 19, "O": 66, "Sc": 8, "Zr": 8}, "structure": {"method": "A learned potential's quench, last relaxed in r²SCAN+rVV10 by our DFT code.", "cubic_cell_side_angstrom": 10.804, "positions_angstrom": {"Hf": [[1.15, 9.91, 0.73], [7.37, 0.98, 1.17], [4.99, 6.77, 3.33], [4.96, 5.07, 8.9], [6.76, 4.91, 5.86], [9.13, 8.19, 10.55], [2.4, 1.04, 7.3], [7.98, 5.51, 2.63], [4.59, 9.85, 1.17], [7.1, 2.24, 4.28], [7.35, 2.89, 8.73], [9.96, 2.92, 3.26], [5.76, 0.66, 6.79], [5.5, 10.37, 4.04], [3.32, 9.03, 9.1], [10.56, 5.21, 0.46], [9.62, 0.05, 5.09], [1.52, 2.25, 0.57], [6.48, 9.78, 9.28]], "O": [[8.17, 10.24, 10.51], [6.1, 8.49, 4.37], [9.25, 9.15, 4.06], [10.28, 9.23, 9.25], [1.27, 7.29, 6.87], [9.45, 7.67, 6.62], [9.27, 2.45, 8.23], [4.03, 7.58, 7.88], [3.25, 3.13, 3.44], [9.7, 10.74, 7.17], [5.58, 3.92, 4.35], [8.1, 2.08, 10.47], [6.87, 6.88, 6.63], [3.8, 10.57, 2.97], [9.09, 2.07, 5.2], [10.8, 4.15, 4.67], [7.04, 0.88, 8.42], [1.52, 0.77, 1.88], [0.84, 3.47, 2.1], [9.29, 6.56, 4.07], [1.41, 9.14, 2.68], [1.63, 5.3, 10.41], [7.29, 0.23, 5.1], [5.25, 1.48, 4.84], [9.22, 4.19, 1.71], [0.1, 1.14, 3.88], [2.5, 4.62, 5.43], [4.37, 5.84, 10.55], [9.69, 6.36, 9.77], [8.51, 1.46, 2.78], [1.04, 6.71, 4.26], [6.88, 2.82, 6.55], [6.15, 2.25, 2.28], [2.14, 8.29, 10.59], [8.78, 4.99, 6.51], [0.29, 4.87, 7.38], [4.18, 2.04, 7.22], [4.08, 6.99, 5.08], [0.94, 2.38, 7.21], [3.08, 10.64, 10.79], [3.53, 2.72, 0.74], [2.58, 1.33, 5.34], [8.14, 3.96, 3.97], [6.5, 9.5, 7.31], [10.2, 9.1, 1.22], [4.95, 4.86, 6.71], [7.53, 7.98, 9.34], [1.9, 10.02, 8.02], [5.69, 0.49, 0.01], [4.47, 10.72, 8.49], [0.82, 6.33, 1.77], [7.07, 4.96, 8.57], [6.38, 10.18, 2.17], [5.42, 3.2, 9.47], [8.98, 6.89, 1.47], [6.84, 6.22, 4.23], [6.08, 5.33, 2.02], [0.25, 0.7, 10.46], [3.48, 5.53, 2.53], [5.02, 8.79, 10.25], [3.07, 4.89, 8.23], [2.35, 2.13, 9.28], [4.51, 10.05, 5.82], [4.33, 8.0, 1.94], [0.71, 9.99, 5.41], [0.11, 3.4, 10.31]], "Sc": [[8.31, 6.52, 8.08], [8.0, 7.83, 5.04], [2.98, 6.2, 6.59], [4.25, 1.59, 9.87], [1.78, 4.83, 3.52], [5.24, 8.21, 6.33], [2.82, 6.54, 0.74], [0.24, 9.01, 7.27]], "Zr": [[4.66, 3.68, 2.17], [10.6, 7.8, 2.9], [9.49, 0.53, 9.19], [1.84, 0.08, 3.86], [10.67, 6.17, 5.79], [1.42, 3.98, 8.77], [3.93, 3.17, 5.4], [10.02, 3.25, 6.54]]}}, "density": {"method": "The volume that VASP's r²SCAN+rVV10 gave after the learned potential's quench.", "known_error": "It was 4% from the measured density (root mean square) in 45 oxide glasses and dense films.", "g_per_cm3": 7.29}, "thermal_conductivity": {"method": "Calculated by the harmonic theory of Allen and Feldman, in r²SCAN+rVV10 without spin, by our plane-wave PAW DFT code. That relaxed the cell's atoms again at its volume, to 0.003 eV/Å, and found its force constants by perturbation theory, at 500 eV and Γ. They were interpolated to 4×4×4 wavevectors, with the long-ranged forces of the Born charges. A mode's diffusivity sums its couplings to the others by the heat flux, and we gave that sum's delta function a Gaussian's standard deviation of 1.1 meV, which is four spacings of the lower half of the modes. The modes have Bose–Einstein statistics, and the structure is frozen at every temperature. Anharmonicity, the long free paths of sound waves, any electrons' heat and a film's interfaces are left out.", "known_error": "It usually reads low, and it failed its check on films. For about 55 bulk oxide glasses at room temperature, it gave a median 0.8 of the measured value, and 0.65 to 1.1 for eight in ten. About a quarter of those were measured as diffusivities, which we multiplied by our own heat capacities. For 19 oxide and nitride films the median was 0.8 too, but that range was 0.5 to 1.6, and it predicted the changes between one laboratory's films no better than assuming none. In–Zn and In–Ga–Zn oxides read 0.45 to 0.75, and no oxide of Hf or Zr could be checked. Other temperatures are nearly unchecked, and the cold values can be much lower still, as Si₃N₄'s was at 100 K.", "at_300_k_w_per_m_k": 0.833, "along_x_y_and_z_at_300_k_w_per_m_k": [0.826, 0.797, 0.875], "by_temperature_w_per_m_k": {"100 K": 0.384, "150 K": 0.554, "200 K": 0.68, "250 K": 0.77, "300 K": 0.833, "400 K": 0.91, "500 K": 0.952, "600 K": 0.978}}, "dielectric_response": {"method": "Perturbation theory in r²SCAN+rVV10 by our DFT code, on a shifted 2×2×2 mesh, with the ions' part from the harmonic modes at Γ. One soft mode can dominate that part in a cell.", "known_error": "These weren't themselves checked against measurements. In 356 oxide cells both constants were a median 2% above those of a method in VASP, whose static constant erred by about 25% against measured oxides. That one was 1.6 to 1.8 times too high for five of nine films with much La or Zr, and only 0.4 to 0.6 of the four highest measured constants, those of Nb₂O₅, SrTa₂O₆, LaLuO₃ and a bismuth borate.", "electronic_dielectric_constant": 4.39, "static_dielectric_constant": 21.7, "mean_born_charges_e": {"Hf": 4.87, "O": -2.5, "Sc": 3.93, "Zr": 5.15}}, "run_times": ["r²SCAN+rVV10 relaxation, perturbation theory with a field and Allen–Feldman sums in our DFT code (101 atoms): 946 s on 16 vCPUs (AMD EPYC)."]}